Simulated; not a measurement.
{"formula": "C30H24N4O2", "space_group": "P1", "property": "effective masses", "method": {"name": "r²SCAN+rVV10 without spin–orbit coupling or phonons, as the bare bands' conductivity masses, averaged over each edge's carriers at 300 K", "program": "The DFT code and BoltzTraP2 26.3.1"}, "notes": ["A carrier's mass is the harmonic mean over directions.", "The distance to the next band is the least at one k-point, among the states within 0.1 eV of the edge.", "A density-of-states mass gives the effective density of states at 300 K, and can lie under the conductivity mass where a band isn't parabolic.", "Values are capped at 50 mₑ. A heavier mass is only rough, and the interpolation's noise can make it far too light.", "Coordinates of k are in the reciprocal axes of the conventional cell.", "The remaining notes are on the crystal's structure and ground state.", "In a crystal of molecules, the gap in r²SCAN+rVV10 was typically 35 to 45% narrower than by G₀W₀ in our tests."], "structure": {"cell": {"a": 7.937, "b": 8.89, "c": 9.45, "alpha": 107.28, "beta": 113.2, "gamma": 95.66}, "sites": [["C", "1a", 0, 0, 0], ["C", "1a", 0.0028, 0.1871, 0.2402], ["C", "1a", 0.1255, 0.4919, 1.006], ["C", "1a", 0.155, 0.5486, 0.17], ["C", "1a", 0.1793, 0.1395, 0.2959], ["C", "1a", 0.1824, 0.027, 0.1534], ["C", "1a", 0.2371, 0.3977, 0.9579], ["C", "1a", 0.2949, 0.5067, 0.2856], ["C", "1a", 0.337, 0.9652, 0.1586], ["C", "1a", 0.3455, 0.864, 0.0056], ["C", "1a", 0.3781, 0.3571, 0.0753], ["C", "1a", 0.4048, 0.4095, 0.2388], ["C", "1a", 0.526, 0.975, 0.6854], ["C", "1a", 0.5578, 0.0937, 0.8473], ["C", "1a", 0.642, 0.7839, 0.2842], ["C", "1a", 0.6493, 0.9481, 0.3529], ["C", "1a", 0.6591, 0.5062, 0.7361], ["C", "1a", 0.6694, 0.25, 0.1175], ["C", "1a", 0.6785, 0.5952, 0.8928], ["C", "1a", 0.7177, 0.1404, 0.0041], ["C", "1a", 0.7543, 0.5765, 0.6665], ["C", "1a", 0.8056, 0.7293, 0.3373], ["C", "1a", 0.7912, 0.753, 0.9781], ["C", "1a", 0.8196, 0.0551, 0.4792], ["C", "1a", 0.8646, 0.7355, 0.7513], ["C", "1a", 0.8836, 0.8251, 0.9074], ["C", "1a", 0.8954, 0.109, 0.0716], ["C", "1a", 0.9434, 0.2993, 0.3394], ["C", "1a", 0.9765, 0.8368, 0.4582], ["C", "1a", 0.9827, -0.0002, 0.5306], ["H", "1a", 0.0295, 0.0437, 0.9127], ["H", "1a", 0.0157, 0.5223, 0.9144], ["H", "1a", 0.1034, 0.7929, 0.4991], ["H", "1a", 0.0687, 0.6242, 0.206], ["H", "1a", 0.1151, 0.083, 0.6275], ["H", "1a", 0.1753, 0.3343, 0.5198], ["H", "1a", 0.2163, 0.3558, 0.831], ["H", "1a", 0.2778, 0.736, 0.9663], ["H", "1a", 0.2704, 0.9048, 0.9052], ["H", "1a", 0.3188, 0.5476, 0.4136], ["H", "1a", 0.4037, 0.9858, 0.5859], ["H", "1a", 0.4911, 0.873, 0.0239], ["H", "1a", 0.474, 0.0936, 0.4014], ["H", "1a", 0.5102, 0.3739, 0.3277], ["H", "1a", 0.5028, 0.8508, 0.6834], ["H", "1a", 0.5086, 0.699, 0.1931], ["H", "1a", 0.571, 0.3832, 0.6696], ["H", "1a", 0.606, 0.5412, 0.9489], ["H", "1a", 0.6496, 0.9946, 0.6628], ["H", "1a", 0.7458, 0.5086, 0.5467], ["H", "1a", 0.798, 0.6011, 0.2864], ["H", "1a", 0.8232, 0.1819, 0.5347], ["H", "1a", 0.8075, 0.8213, 0.1007], ["H", "1a", 0.9347, 0.7902, 0.6944], ["O", "1a", 0.0611, 0.3776, 0.5], ["O", "1a", 0.3039, 0.1966, 0.4448], ["N", "1a", 0.4256, 0.167, 0.8617], ["N", "1a", 0.4878, 0.0091, 0.3081], ["N", "1a", 0.4913, 0.2615, 0.0262], ["N", "1a", 0.7757, 0.3307, 0.2805]], "relaxed_in": "r²SCAN+rVV10", "starting_structure": "a measured one from the Crystallography Open Database"}, "values": {"electron_mass_mₑ": 9.6, "electron_masses_by_direction_mₑ": {"at 3° from [1−10]": 4.5, "at 11° from [110]": 14, "at 8° from the normal to the ab plane": "over 50"}, "electron_density_of_states_mass_mₑ": 7.3, "effective_density_of_conduction_states_at_300_K_per_cm3": 4.9e+20, "conduction_bottom_at": "zone-boundary point k = (0.5, 0, 0)", "distance_to_the_next_conduction_band_eV": 0.47, "hole_mass_mₑ": 14, "hole_masses_by_direction_mₑ": {"at 8° from a": 5.6, "at 11° from [01−1]": 45, "at 22° from [111]": "over 50"}, "hole_density_of_states_mass_mₑ": 9.0, "effective_density_of_valence_states_at_300_K_per_cm3": 6.8e+20, "valence_top_at": "zone-boundary point k = (0.5, 0, −0.5)", "distance_to_the_next_valence_band_eV": 0.47}, "ground_state": {"method": "r²SCAN+rVV10", "program": "dft", "energy_above_hull_meV_per_atom": 189, "magnetic_order": "none"}, "notes_on_the_results": {"notes": ["Electrons, whose edge lies at the zone-boundary point k = (0.5, 0, 0): 4.51 mₑ at 3° from [1−10], 14.0 at 11° from [110] and 50 at 8° from the normal to the ab plane, with a harmonic mean of 9.58. Their density-of-states mass, with all bands and valleys, is 7.27 mₑ. At the edge's own wavevector, the next band lies 0.56 eV higher. Among the states within 0.1 eV of the edge, that vertical distance falls to about 0.47 eV.", "Holes, whose edge lies at the zone-boundary point k = (0.5, 0, −0.5): 5.62 mₑ at 8° from a, 45.0 at 11° from [01−1] and 84 at 22° from [111], with a harmonic mean of 14.2. Their density-of-states mass, with all bands and valleys, is 9.01 mₑ. At the edge's own wavevector, the next band lies 0.53 eV lower. Among the states within 0.1 eV of the edge, that vertical distance falls to about 0.47 eV.", "The remaining notes are on the crystal's structure and ground state.", "Its volume ends 7% smaller than in the measured structure from which it began. The calculation leaves out thermal and zero-point expansion."], "on_the_method": {"known_error": "We have no test on crystals of molecules or on bands as narrow as its electrons' and holes', whose masses depend strongly on the functional, and whose real carriers often hop as small polarons."}}, "run_times": {"this_property": ["r²SCAN+rVV10 single point with band energies, 4 runs (60 atoms, 3×3×3 k-mesh): from 44 s (bands at 61 k-points) to 2.0 min (bands at 320 k-points) on 16 vCPUs (Intel Xeon), summing to 6.0 min.", "BoltzTraP2, band interpolation and Boltzmann transport (60 atoms, 2 bands, 324 irreducible k-points): 2 s on 4 vCPUs (AMD EPYC).", "Together these used 96 vCPU-minutes."]}}